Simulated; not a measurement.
{"formula": "BaCa", "space_group": "Pmma", "property": "optical response and colour of a metal", "method": {"name": "r²SCAN", "program": "dft", "known_error": "In our tests on 21 metals, its reflectance near 633 nm missed the measured one by 4 percentage points in the median, but by 19 to 28 in copper, TiN and AuAl₂, and in an earlier test by 38 in VN."}, "notes": ["The spectrum is that of independent particles, without local fields or spin–orbit coupling. The free electrons' damping isn't calculated, but taken as 0.1 eV. The transitions between bands are smeared by 0.1 eV, and their lifetimes, which would smooth peaks and dips, are left out.", "A reflectance is a flat surface's at normal incidence, and the colour is that of its mirror reflection in daylight. They and ε are means over polarisations. The film is free-standing and has that mean ε, and the sunlight is AM1.5G. The sphere is far smaller than the wavelength, and a value for a range is a mean over photon energy.", "These are the figures of the magnetic order that is given, and can change much with that order. The plasma energy and colour can be far off if the moments are false.", "The lowest plasmon is taken as the first energy at which ε₁ rises through zero with an ε₂ under 2, or under 5 if that zero is sharp. The strongest peak of energy loss can lie far higher."], "caution": "The crystal's structure or ground state is in some doubt; see the notes after the results.", "structure": {"cell": {"a": 6.856, "b": 4.315, "c": 7.366}, "sites": [["Ba", "2e", 0.25, 0, 0.1778], ["Ca", "2f", 0.25, 0.5, 0.6619]], "relaxed_in": "r²SCAN", "starting_structure": "a calculated one from the Alexandria database"}, "values": {"unscreened_plasma_energy_of_free_electrons_eV": 1.63, "least_unscreened_plasma_energy_over_polarisations_eV": 1.14, "polarisation_of_plasmon_and_onset": "along a", "lowest_plasmon_eV": 4.23, "interband_onset_eV": null, "width_of_clear_window_above_plasmon_eV": 0.0, "reflectance_percent": {"450 nm": 55, "550 nm": 53, "633 nm": 52, "650 nm": 51}, "permittivity_at_633_nm": {"ε1": -3.4, "ε2": 11}, "interband_ε2": {"0.5 eV": 36, "0.75 eV": 25, "1 eV": 22, "1.25 eV": 17, "1.5 eV": 14, "2 eV": 11, "3 eV": 3.2, "5 eV": 2.4}, "plasmonic_quality_−ε1/ε2_at_633_nm": 0.3, "colour_CIELAB": {"L*": 78, "a*": 0, "b*": -2, "C*": 2}, "sunlight_absorbed_by_an_opaque_piece_percent": 47, "daylight_through_a_10_nm_film_percent": 43, "width_of_hyperbolic_range_eV": 0.0, "absorption_of_a_small_sphere_in_water_um2_per_um3": {"400 to 700 nm": 46, "700 to 1350 nm": 9.6}, "mean_interband_ε2_from_800_to_2500_nm": 22}, "ground_state": {"method": "r²SCAN", "program": "dft", "energy_above_hull_meV_per_atom": 0, "magnetic_order": "ferromagnetic"}, "notes_on_the_results": {"notes": ["The free electrons' plasma energy is 1.63 eV (2.1 along a, 1.5 along b and 1.1 along c). The plasmon is given for light polarised along a, where the crystal conducts best. That polarisation's ε₁ first rises through zero at 1.48 eV, but with an ε₂ of 9.7 that is too damped to count as a plasmon. The lowest zero that is sharp, or has little loss, is the plasmon at 4.23 eV. By axis, the lowest plasmons are: 4.23 eV (a zero at 1.48 eV is too damped) along a, 7.38 eV (a zero at 0.30 eV is too damped) along b and 7.42 eV (a zero at 0.15 eV is too damped) along c.", "Up to 8 eV, the mean ε₂ of the transitions between bands has a local peak of 2.5 at 4.7 eV. For light polarised along a, the ε₂ of the transitions between bands is already over 1 at 0.3 eV, the lowest energy that is looked at, so no onset is given. It is over 1 at the plasmon, so no clear window, in which it would stay under 1, opens there.", "Between 0.5 and 5 eV, a small sphere of it in water absorbs with its most prominent peak at 3.20 eV, where its cross-section for each volume is 114 μm² per μm³ and ε is −2.9 + 2.4i for the polarisation that absorbs most. The sphere's plasmon needs ε₁ near −3.5 and a small ε₂.", "From 4.22 eV to 5.28 eV, ε₁ is negative for one polarisation and positive for another, and that is the widest of several such stretches. But to count as hyperbolic it has to be larger in size than ε₂ in both, and no such range is 0.05 eV wide. Within that stretch it comes nearest at 4.29 eV, where ε is 0.14 + 1.6i along a, −0.24 + 2.6i along b and 0.02 + 2.4i along c.", "The remaining notes are on the crystal's structure and ground state.", "DFT often gives a metal weak moments that the real one lacks, so this one's may not be real."]}, "run_times": {"this_property": ["r²SCAN single point with independent-particle optics (4 atoms, 924 k-points, 462-point k-mesh for the optics, 97 bands, k·p interpolation between the k-points, spin-polarised): 49 s on 16 vCPUs (AMD EPYC)."]}}